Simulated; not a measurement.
{"material": "amorphous SiO₂/largely crystalline HfO₂ with an oxide layer of 50% Ag and 50% Sn", "family": "dipole layers between amorphous silica and largely crystalline hafnia", "design": {"dopant": "Ag", "codopant": "Sn", "share": 50}, "added_cations_1e14_per_cm2": {"Ag": 3.63, "Sn": 3.63}, "method": "Learned potentials made this structure. NEP89 quenched the two films, and PET-MAD relaxed them, and then, with every mass set to 25 u, melted the middle of the stack at 5000 K, held it at 3200 K for 4.5 ps, cooled it to 1400 K in 9 ps and then to 100 K, and relaxed it. r²SCAN at 500 eV (PAW, Γ point, dipole correction) then relaxed it for up to 12 steps, towards 0.12 eV/Å. Atoms tagged 0 stayed where the potentials put them, and those tagged 2 moved as one body. The undoped stacks' and crystalline oxides' values were calculated beforehand in the DFT code, with the same PAW files. A threshold shift is the vacuum step of a blank, which is the same stack with a layer of HfO₂, less this stack's.", "check_against_measurements": "This method missed its check: for six elements, differences between mean shifts were 0.32 V off, where 0.25 was allowed and predicting no change gives 0.44. That supports a large change's direction, and not its size. The other quantities are unchecked. No measured shift was compared for Ag. No measured shift was compared for Sn.", "limits": "There is no silicon channel, gate metal or fixed charge, and the layer was put at the interface by hand. The potentials have no explicit long-range electrostatics. PET-MAD's energies favour large dipoles more than r²SCAN's do, so it probably exaggerates differences between layers. The slab's free faces can set its gap. The melt's height is fixed by an assumed volume for each oxide, which the added thickness mostly repeats.", "note": "This is one small glass. Its step scatters from glass to glass by 0.6 to 1.2 V, depending on the layer, so only the mean of many is a prediction. A state's shares are as the DFT code divides it among the atoms, and another division would give other shares.", "zero_of_the_shifts": "The blank only adds HfO₂ to HfO₂, which should shift nothing, yet its vacuum step lies 0.26 ± 0.05 V from that of the stack with no layer, for an unknown cause. So the zero of these shifts is unsure by about that much, and those from the blank were mostly more negative than the measured ones.", "threshold_shift_of_all_cells_V": {"mean": -0.548, "standard_error": 0.089, "cells": 108, "mean_from_the_stack_with_no_layer": -0.274}, "r2SCAN": {"vacuum_step_hafnia_less_silica_eV": -0.078, "slab_gap_eV": 1.877, "highest_filled_state_shares": {"Si": 0.0, "O": 0.46, "Hf": 0.02, "Ag": 0.52, "Sn": 0.01}, "lowest_empty_state_shares": {"Si": 0.02, "O": 0.41, "Hf": 0.01, "Ag": 0.48, "Sn": 0.08}, "threshold_shift_V": -1.943, "largest_force_left_eV_per_angstrom": 0.088, "dopants": {"Ag": {"effective_coordination_number": 2.64, "oxygen_bond_angstrom": 2.306, "share_of_its_oxygens_on_Si": 0.1, "share_of_its_oxygens_on_Hf": 0.7}, "Sn": {"effective_coordination_number": 4.84, "oxygen_bond_angstrom": 2.027, "share_of_its_oxygens_on_Si": 0.22, "share_of_its_oxygens_on_Hf": 0.67}}, "Si_O_Si_bridges": 46, "oxygens_on_one_Si": 4, "O_O_bonds": 0}, "structure_from_the_learned_potentials": {"cell_angstrom": [10.5, 10.5, 29.0], "elements": "Si O O Si O O Si O O O O O O O O O O O Si Si O Si O O O O Si Si O O Si O O Si Si O Si O Si Si O O O O Si Si O O O O O O O Si Si O O O Si Si Si O O Si O O O Si O O O Si O Hf Hf O Hf O O O Hf O O Hf O O O O O O Hf Hf Hf O O O O Hf O Hf Hf O O Hf Hf O O Hf O Hf Hf O Hf O Hf O Hf O O O O O Hf O O Hf O O O Hf O O O O O O O O O O O Hf O Hf O O Ag O O O Ag Sn Sn Sn Ag O O Ag O O O Sn", "tags": "110110010111001001101111011001000100010100000111100100100011011010001010111222122112212221121211222211121221122221121111221122121121211221221112111111111111111111", "positions_angstrom": [[4.306, 9.57, 12.76], [3.542, 6.733, 9.877], [6.627, 9.704, 5.526], [9.432, 1.013, 11.164], [8.169, 6.552, 11.886], [6.718, 4.893, 7.72], [4.509, 2.993, 8.433], [5.868, 2.951, 9.337], [7.6, 8.615, 7.818], [10.113, 0.625, 12.562], [5.531, 5.889, 11.559], [6.223, 10.176, 9.628], [5.556, 5.339, 5.383], [1.045, 4.351, 6.044], [3.748, 10.018, 10.05], [8.348, 3.036, 8.383], [1.243, 9.675, 5.657], [7.488, 4.746, 10.277], [1.532, 5.132, 12.255], [0.204, 8.68, 6.434], [4.364, 8.176, 11.933], [6.8, 10.39, 11.174], [2.974, 10.459, 12.373], [0.288, 6.154, 12.175], [4.457, 6.346, 7.502], [7.786, 1.161, 11.371], [4.101, 6.707, 11.388], [7.862, 9.688, 6.603], [9.864, 2.401, 6.346], [1.462, 4.096, 10.977], [4.021, 10.445, 8.543], [7.293, 3.114, 5.935], [2.915, 6.08, 5.41], [0.965, 2.825, 10.048], [3.371, 5.82, 8.565], [4.822, 3.277, 6.854], [7.117, 3.914, 8.964], [9.658, 10.464, 9.904], [1.555, 5.878, 6.299], [6.998, 6.182, 10.862], [3.652, 4.265, 8.983], [3.831, 10.454, 5.422], [1.917, 5.953, 7.88], [3.85, 1.557, 8.632], [6.113, 4.17, 6.381], [2.429, 0.046, 10.849], [6.612, 7.206, 9.657], [1.711, 4.494, 13.757], [1.255, 0.662, 14.992], [1.891, 1.73, 6.275], [5.171, 9.845, 7.561], [1.896, 1.521, 10.431], [8.015, 0.734, 7.092], [0.844, 2.901, 6.78], [9.641, 7.299, 11.887], [9.223, 9.119, 5.925], [2.683, 10.059, 7.707], [0.941, 3.118, 8.393], [0.049, 9.119, 9.644], [7.076, 8.741, 9.381], [2.395, 0.167, 6.22], [2.994, 5.924, 12.261], [9.598, 8.419, 13.014], [8.362, 2.306, 6.912], [1.374, 9.379, 10.525], [4.749, 7.971, 5.504], [0.517, 7.113, 6.042], [4.431, 6.442, 5.888], [9.906, 7.786, 10.32], [0.293, 8.938, 8.041], [9.988, 2.442, 10.612], [5.069, 9.499, 5.962], [1.104, 8.537, 14.835], [6.603, 2.013, 19.411], [8.966, 0.105, 17.657], [3.68, 9.027, 21.798], [4.797, 7.278, 22.086], [6.162, 0.275, 23.559], [5.003, 7.22, 19.874], [3.678, 5.532, 21.798], [4.795, 0.277, 22.084], [2.595, 5.49, 18.061], [7.845, 5.558, 17.645], [7.46, 9.021, 23.187], [3.68, 2.029, 21.796], [7.59, 0.227, 19.358], [8.93, 5.524, 21.798], [6.206, 2.021, 21.6], [8.604, 0.271, 23.609], [10.352, 3.484, 16.444], [8.984, 7.289, 18.37], [2.212, 9.025, 23.191], [1.204, 5.536, 19.501], [3.356, 3.779, 23.61], [5.065, 5.499, 17.905], [5.053, 3.844, 19.961], [8.604, 3.77, 23.608], [4.794, 3.78, 22.084], [8.609, 7.273, 23.615], [7.457, 2.02, 23.185], [3.888, 0.294, 18.267], [10.284, 7.285, 19.992], [0.252, 1.221, 17.727], [2.209, 2.027, 23.186], [3.752, 7.242, 18.116], [0.913, 3.778, 23.56], [8.931, 9.021, 21.798], [1.117, 9.079, 19.448], [2.915, 3.642, 16.205], [10.048, 7.273, 22.09], [10.044, 3.772, 22.085], [0.96, 9.016, 21.607], [7.46, 5.522, 23.187], [10.259, 8.912, 17.964], [6.437, 9.01, 19.424], [3.361, 7.28, 23.617], [1.114, 1.884, 19.533], [7.751, 8.805, 17.787], [2.522, 2.082, 18.034], [5.14, 0.28, 19.944], [6.208, 9.019, 21.603], [6.168, 7.273, 23.56], [3.711, 3.792, 18.375], [3.342, 6.886, 15.903], [6.163, 3.776, 23.558], [2.209, 5.528, 23.19], [2.394, 0.18, 19.666], [0.956, 2.021, 21.602], [7.583, 3.838, 19.555], [1.33, 2.224, 16.297], [6.207, 5.523, 21.602], [10.329, 0.253, 20.006], [0.957, 5.521, 21.604], [2.307, 3.755, 19.841], [2.53, 9.056, 17.557], [3.355, 0.279, 23.609], [8.929, 2.02, 21.794], [5.115, 2.081, 18.038], [0.918, 7.272, 23.565], [0.914, 0.277, 23.56], [9.023, 10.403, 15.671], [6.386, 5.502, 19.463], [4.986, 9.024, 18.014], [10.045, 0.272, 22.085], [4.216, 9.271, 14.313], [10.366, 5.742, 17.941], [0.765, 6.825, 16.201], [10.312, 3.664, 19.669], [2.298, 7.394, 19.569], [5.666, 10.405, 12.322], [4.89, 2.275, 15.394], [10.238, 9.929, 14.186], [3.224, 5.156, 14.955], [2.653, 9.568, 15.525], [6.463, 5.06, 15.976], [7.691, 9.029, 10.938], [3.669, 0.622, 16.24], [5.835, 3.654, 12.553], [8.102, 2.088, 17.789], [5.028, 4.401, 14.47], [7.554, 7.204, 19.771], [9.081, 3.88, 17.987]]}, "structure_after_r2SCAN": {"cell_angstrom": [10.5, 10.5, 29.0], "elements": "Si O O Si O O Si O O O O O O O O O O O Si Si O Si O O O O Si Si O O Si O O Si Si O Si O Si Si O O O O Si Si O O O O O O O Si Si O O O Si Si Si O O Si O O O Si O O O Si O Hf Hf O Hf O O O Hf O O Hf O O O O O O Hf Hf Hf O O O O Hf O Hf Hf O O Hf Hf O O Hf O Hf Hf O Hf O Hf O Hf O O O O O Hf O O Hf O O O Hf O O O O O O O O O O O Hf O Hf O O Ag O O O Ag Sn Sn Sn Ag O O Ag O O O Sn", "tags": "110110010111001001101111011001000100010100000111100100100011011010001010111222122112212221121211222211121221122221121111221122121121211221221112111111111111111111", "positions_angstrom": [[4.365, 9.498, 12.663], [3.493, 6.746, 9.852], [6.627, 9.704, 5.526], [9.403, 1.021, 11.082], [8.094, 6.542, 11.849], [6.718, 4.893, 7.72], [4.509, 2.993, 8.433], [5.865, 2.954, 9.344], [7.6, 8.615, 7.818], [10.053, 0.556, 12.451], [5.467, 5.8, 11.47], [6.177, 10.164, 9.604], [5.556, 5.339, 5.383], [1.045, 4.351, 6.044], [3.705, 10.002, 10.03], [8.348, 3.036, 8.383], [1.243, 9.675, 5.657], [7.502, 4.743, 10.258], [1.506, 5.13, 12.166], [0.204, 8.68, 6.434], [4.494, 8.168, 11.75], [6.796, 10.406, 11.125], [3.004, 10.38, 12.352], [0.22, 6.09, 12.055], [4.457, 6.346, 7.502], [7.752, 1.207, 11.258], [4.091, 6.69, 11.344], [7.862, 9.688, 6.603], [9.864, 2.401, 6.346], [1.498, 4.109, 10.879], [4.021, 10.445, 8.543], [7.293, 3.114, 5.935], [2.915, 6.08, 5.41], [0.972, 2.813, 10.032], [3.371, 5.82, 8.565], [4.822, 3.277, 6.854], [7.117, 3.914, 8.964], [9.636, 10.482, 9.814], [1.555, 5.878, 6.299], [6.934, 6.152, 10.836], [3.652, 4.265, 8.983], [3.831, 10.454, 5.422], [1.917, 5.953, 7.88], [3.85, 1.557, 8.632], [6.113, 4.17, 6.381], [2.401, 0.018, 10.853], [6.578, 7.2, 9.637], [1.68, 4.419, 13.611], [1.284, 0.45, 14.675], [1.891, 1.73, 6.275], [5.171, 9.845, 7.561], [1.891, 1.506, 10.442], [8.015, 0.734, 7.092], [0.844, 2.901, 6.78], [9.581, 7.238, 11.792], [9.223, 9.119, 5.925], [2.683, 10.059, 7.707], [0.941, 3.118, 8.393], [0.014, 9.117, 9.631], [7.044, 8.73, 9.368], [2.395, 0.167, 6.22], [2.932, 5.997, 12.222], [9.518, 8.354, 12.898], [8.362, 2.306, 6.912], [1.322, 9.369, 10.543], [4.749, 7.971, 5.504], [0.517, 7.113, 6.042], [4.431, 6.442, 5.888], [9.852, 7.764, 10.24], [0.293, 8.938, 8.041], [9.988, 2.454, 10.578], [5.069, 9.499, 5.962], [1.105, 8.335, 14.527], [6.593, 1.775, 19.046], [8.998, -0.13, 17.462], [3.65, 8.743, 21.398], [4.767, 6.995, 21.686], [6.132, -0.008, 23.159], [4.994, 6.942, 19.48], [3.648, 5.248, 21.398], [4.765, -0.006, 21.684], [2.571, 5.22, 17.65], [7.836, 5.291, 17.245], [7.431, 8.737, 22.787], [3.65, 1.746, 21.396], [7.558, -0.02, 19.049], [8.9, 5.241, 21.398], [6.176, 1.738, 21.2], [8.575, -0.012, 23.209], [10.367, 3.233, 16.069], [8.974, 7.028, 17.984], [2.182, 8.742, 22.791], [1.195, 5.267, 19.109], [3.326, 3.496, 23.21], [5.052, 5.225, 17.513], [5.064, 3.557, 19.567], [8.575, 3.486, 23.208], [4.765, 3.497, 21.684], [8.58, 6.99, 23.215], [7.427, 1.737, 22.785], [3.872, 0.046, 17.911], [10.266, 7.007, 19.592], [0.295, 0.985, 17.356], [2.179, 1.744, 22.786], [3.748, 6.981, 17.757], [0.883, 3.494, 23.16], [8.902, 8.737, 21.398], [1.116, 8.794, 19.061], [3.014, 3.359, 15.845], [10.019, 6.989, 21.69], [10.015, 3.489, 21.685], [0.93, 8.733, 21.207], [7.43, 5.238, 22.787], [10.28, 8.62, 17.566], [6.419, 8.746, 19.041], [3.331, 6.996, 23.217], [1.122, 1.628, 19.156], [7.762, 8.582, 17.461], [2.545, 1.84, 17.691], [5.115, 0.022, 19.552], [6.178, 8.736, 21.203], [6.138, 6.99, 23.16], [3.716, 3.538, 18.009], [3.382, 6.707, 15.593], [6.133, 3.492, 23.158], [2.179, 5.245, 22.79], [2.367, -0.083, 19.303], [0.926, 1.738, 21.202], [7.592, 3.6, 19.174], [1.366, 1.998, 15.955], [6.177, 5.24, 21.202], [10.271, -0.031, 19.558], [0.928, 5.238, 21.204], [2.304, 3.51, 19.471], [2.514, 8.81, 17.237], [3.326, -0.004, 23.209], [8.899, 1.737, 21.394], [5.135, 1.818, 17.639], [0.888, 6.989, 23.165], [0.884, -0.006, 23.16], [8.982, 10.236, 15.456], [6.379, 5.236, 19.074], [4.974, 8.762, 17.632], [10.016, -0.012, 21.685], [4.289, 8.999, 14.153], [10.35, 5.471, 17.552], [0.701, 6.562, 15.793], [10.305, 3.394, 19.276], [2.286, 7.107, 19.194], [5.677, 10.43, 12.283], [5.026, 2.044, 15.122], [10.222, 9.799, 14.036], [3.295, 4.958, 14.723], [2.658, 9.308, 15.245], [6.524, 4.819, 15.554], [7.694, 9.054, 10.89], [3.636, 0.408, 15.894], [5.866, 3.287, 12.273], [8.125, 1.832, 17.475], [5.043, 4.242, 14.062], [7.538, 6.925, 19.371], [9.09, 3.626, 17.603]]}, "run_times": ["melt and quench of 2 cells with the learned potential PET-MAD, 64 runs (162 atoms): 2,588 to 4,811 s each on 4 vCPUs (AMD EPYC, Intel Xeon).", "r²SCAN relaxation, 127 runs (162 atoms): 123 to 1,212 s each on 16 vCPUs (AMD EPYC, Intel Xeon).", "HSE06 single point, 3 runs (162 atoms): 427 to 565 s each on 16 vCPUs (AMD EPYC)."]}